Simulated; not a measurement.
{"material": "amorphous Zn₅₃Sn₄₇ oxide", "nominal_atomic_percent": {"O": 59.51, "Sn": 19.03, "Zn": 21.46}, "how_its_cells_were_made": "The learned potential PET-MAD-S 1.6 cooled 6 melts of about 100 atoms (starting temperature 3300 to 3800 K) at 74 to 84 K/ps, with its pressure corrected to DFT's, to 45% of their starting temperature, and then to 300 K in a few ps. VASP, in r²SCAN+rVV10 without spin, then relaxed each glass's atoms and volume at 0 K. Springs kept the hot anions from pairing. So fast a quench leaves more disorder than a real glass has, and the composition may really crystallise or unmix.", "cell": "Number 5 of 6. One cell's values scatter about the glass's.", "atoms_in_the_cell": {"O": 59, "Sn": 19, "Zn": 21}, "structure": {"method": "A learned potential's quench, last relaxed in r²SCAN+rVV10 by our DFT code.", "cubic_cell_side_angstrom": 10.742, "positions_angstrom": {"O": [[5.57, 3.85, 1.26], [0.7, 10.22, 3.31], [1.93, 5.29, 4.96], [5.41, 9.55, 10.43], [8.09, 8.93, 10.57], [4.91, 0.74, 7.31], [5.59, 10.28, 5.13], [6.11, 1.2, 1.49], [4.79, 3.12, 6.62], [7.33, 6.39, 2.37], [3.4, 9.85, 2.96], [9.16, 6.94, 9.43], [5.01, 1.57, 9.77], [8.49, 9.42, 4.8], [7.08, 4.78, 6.11], [9.4, 7.27, 6.61], [6.48, 7.64, 4.78], [2.35, 0.43, 7.99], [9.26, 1.99, 3.99], [1.23, 5.02, 9.92], [1.31, 2.04, 4.67], [6.66, 2.68, 4.13], [0.96, 4.57, 2.56], [3.43, 5.37, 1.26], [4.18, 1.9, 4.19], [9.4, 8.15, 1.92], [2.41, 10.47, 5.38], [4.18, 4.15, 8.99], [7.74, 1.05, 9.8], [6.68, 9.15, 7.97], [9.86, 3.09, 9.67], [0.57, 8.49, 8.74], [10.37, 2.36, 7.28], [7.03, 3.62, 8.9], [4.3, 5.66, 6.51], [2.07, 2.42, 9.72], [0.52, 5.35, 7.49], [4.63, 5.24, 3.57], [3.7, 8.03, 4.87], [2.2, 2.95, 7.16], [9.89, 4.28, 5.09], [6.27, 6.51, 8.06], [7.55, 1.82, 6.53], [4.6, 7.67, 2.14], [8.67, 0.33, 1.72], [10.64, 10.74, 10.66], [0.31, 2.22, 1.3], [2.93, 1.72, 1.86], [9.73, 5.61, 0.95], [9.83, 6.8, 4.06], [6.32, 6.6, 10.7], [10.45, 10.55, 6.31], [1.68, 7.33, 2.77], [3.79, 8.57, 7.79], [6.78, 9.24, 2.61], [2.52, 10.01, 0.02], [1.25, 7.77, 5.84], [3.67, 7.32, 10.05], [8.13, 2.97, 1.05]], "Sn": [[3.69, 2.14, 8.39], [5.7, 4.62, 7.71], [8.28, 6.89, 0.51], [5.66, 1.59, 5.57], [1.76, 1.05, 0.37], [2.65, 5.56, 3.07], [8.23, 3.28, 5.31], [5.41, 5.85, 1.68], [5.11, 8.87, 3.68], [9.4, 1.63, 0.27], [6.46, 2.7, 10.63], [5.37, 7.93, 9.14], [6.95, 10.2, 0.88], [10.74, 6.02, 5.67], [1.12, 1.15, 6.53], [1.92, 8.76, 4.16], [2.55, 0.86, 3.62], [8.17, 7.86, 3.59], [0.71, 3.59, 8.5]], "Zn": [[3.14, 4.16, 5.94], [7.08, 9.2, 6.11], [9.8, 9.11, 9.74], [10.24, 9.87, 1.82], [0.26, 4.19, 0.73], [6.1, 0.11, 8.8], [5.69, 5.87, 5.07], [3.14, 7.17, 6.55], [8.51, 2.34, 8.23], [3.94, 9.99, 6.52], [7.72, 1.9, 2.67], [0.12, 3.21, 3.66], [2.32, 9.35, 8.93], [8.08, 6.88, 7.84], [4.78, 2.51, 2.42], [9.64, 0.18, 4.58], [3.16, 5.41, 10.09], [3.68, 8.72, 0.82], [0.28, 6.54, 9.07], [10.66, 6.48, 2.36], [10.56, 8.77, 6.89]]}}, "density": {"method": "The volume that VASP's r²SCAN+rVV10 gave after the learned potential's quench.", "known_error": "It was 4% from the measured density (root mean square) in 45 oxide glasses and dense films.", "g_per_cm3": 6.13}, "thermal_conductivity": {"method": "Calculated by the harmonic theory of Allen and Feldman, in r²SCAN+rVV10 without spin, by our plane-wave PAW DFT code. That relaxed the cell's atoms again at its volume, to 0.003 eV/Å, and found its force constants by perturbation theory, at 500 eV and Γ. They were interpolated to 4×4×4 wavevectors, with the long-ranged forces of the Born charges. A mode's diffusivity sums its couplings to the others by the heat flux, and we gave that sum's delta function a Gaussian's standard deviation of 1 meV, which is four spacings of the lower half of the modes. The modes have Bose–Einstein statistics, and the structure is frozen at every temperature. Anharmonicity, the long free paths of sound waves, any electrons' heat and a film's interfaces are left out.", "known_error": "It usually reads low, and it failed its check on films. For about 55 bulk oxide glasses at room temperature, it gave a median 0.8 of the measured value, and 0.65 to 1.1 for eight in ten. About a quarter of those were measured as diffusivities, which we multiplied by our own heat capacities. For 19 oxide and nitride films the median was 0.8 too, but that range was 0.5 to 1.6, and it predicted the changes between one laboratory's films no better than assuming none. In–Zn and In–Ga–Zn oxides read 0.45 to 0.75, and no oxide of Hf or Zr could be checked. Other temperatures are nearly unchecked, and the cold values can be much lower still, as Si₃N₄'s was at 100 K.", "at_300_k_w_per_m_k": 0.8, "along_x_y_and_z_at_300_k_w_per_m_k": [0.82, 0.765, 0.815], "by_temperature_w_per_m_k": {"100 K": 0.447, "150 K": 0.59, "200 K": 0.687, "250 K": 0.754, "300 K": 0.8, "400 K": 0.857, "500 K": 0.887, "600 K": 0.906}}, "dielectric_response": {"method": "Perturbation theory in r²SCAN+rVV10 by our DFT code, on a shifted 2×2×2 mesh, with the ions' part from the harmonic modes at Γ. One soft mode can dominate that part in a cell.", "known_error": "These weren't themselves checked against measurements. In 356 oxide cells both constants were a median 2% above those of a method in VASP, whose static constant erred by about 25% against measured oxides. That one was 1.6 to 1.8 times too high for five of nine films with much La or Zr, and only 0.4 to 0.6 of the four highest measured constants, those of Nb₂O₅, SrTa₂O₆, LaLuO₃ and a bismuth borate.", "electronic_dielectric_constant": 4.18, "static_dielectric_constant": 15.6, "mean_born_charges_e": {"O": -2.05, "Sn": 3.96, "Zn": 2.17}}, "run_times": ["r²SCAN+rVV10 relaxation, perturbation theory with a field and Allen–Feldman sums in our DFT code (99 atoms): 677 s on 16 vCPUs (AMD EPYC)."]}